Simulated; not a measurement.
{"formula": "Rh", "space_group": "Fm-3m", "property": "sound speeds, the Debye temperature, and rough estimates of the thermal conductivity", "method": {"name": "Christoffel's equation for sound, starting from the crystal as relaxed in BLYP", "program": "dft", "run_in": "BLYP", "by_quantity": ["Debye temperature, longitudinal speed of sound, transverse speed of sound: BLYP, from the elastic constants"], "in_general": "The elastic constants, from strained cells in the ground state's own method, give the speeds and the Debye temperature. Cahill's model gives the conductivity of a glass, and Slack's formula a rough one for the crystal, with no scattering calculated and the anharmonicity guessed from Poisson's ratio. In our test on 51 measured crystals, with r²SCAN's elastic constants, Slack's was typically off by a factor of 2.6, either way. The ground state's own program gives the stresses. Our own scripts fit the elastic constants to them, and apply the published formulas."}, "values": {"longitudinal_sound_speed_of_a_polycrystal_in_km/s": 5.73, "shear_sound_speed_of_a_polycrystal_in_km/s": 3.24, "Debye_mean_of_the_sound_speeds_in_km/s": 3.6, "highest_sound_speed_in_any_direction_in_km/s": 5.94, "lowest_sound_speed_in_any_direction_in_km/s": 2.87, "acoustic_impedance_of_a_polycrystal_in_MRayl": 66.1, "Debye_temperature_from_the_elastic_constants_in_K": 436, "least_lattice_thermal_conductivity_at_300_K_by_Cahill's_model_in_W/(m_K)": 0.99, "lattice_thermal_conductivity_at_300_K_by_Slack's_formula_in_W/(m_K)": null}, "structure": {"cell": {"a": 3.899}, "sites": [["Rh", "4a", 0, 0, 0]], "relaxed_in": "BLYP", "starting_structure": "a measured one from the Crystallography Open Database"}, "notes_on_the_results": {"notes": ["Sound, from the elastic constants by the DFT code's BLYP: in a polycrystal 5.73 km/s lengthwise and 3.24 in shear, from a bulk modulus of 217 GPa, a shear modulus of 121 GPa and a density of 11.53 g/cm³. Its acoustic impedance is 66.1 MRayl.", "The three waves' speeds in km/s are 5.45, 3.52 and 3.52 along a. Over all directions they range from 2.87 to 5.94.", "Debye temperature: 436 K, from a mean speed of 3.60 km/s, which is over the single crystal's directions and weights the slowest waves most.", "Cahill's model gives 0.99 W/(m K) at 300 K for the conductivity that its lattice would have as a glass, which is roughly the least that it could have.", "In BLYP it is a metal, whose electrons carry and scatter heat, so Slack's estimate is left out."]}, "run_times": {"this_calculation": ["BLYP relaxation in a fixed cell for the elastic constants, 2 runs (1 atom, 30×30×30 k-mesh, 1 step): 8 s each on 4 vCPUs (AMD EPYC)."]}}